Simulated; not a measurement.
{"formula": "KBi4S6", "space_group": "Cmcm", "property": "electric field gradients and quadrupole couplings", "method": {"name": "r²SCAN+rVV10", "program": "dft", "known_error": "In our tests on 74 crystals, 83 quadrupole couplings of various elements lay typically 10% from the measured ones, and within 25% four times in five, though small ones can be far off."}, "notes": ["The gradients are for atoms at rest. Vzz is the tensor's principal value of largest size. A coupling is the size of eQVzz/h, for the isotope's tabulated quadrupole moment Q (Stone, IAEA, INDC(NDS)-0833, 2021, and for Bi arXiv:2503.19488). A site's number counts its element's sites in the structure's order. The gradients are calculated with harder PAW data than usual, which can change the gradients at elements other than Bi by about a tenth.", "Spin–orbit coupling is left out, which can move the gradients at and beside Bi. In our tests it moved some heavy elements' by next to nothing, and Bi's in Bi₂Se₃ by over half."], "caution": "Some of these results are doubtful; see the notes after them.", "structure": {"cell": {"a": 4.285, "b": 13.142, "c": 20.557}, "sites": [["K", "4c", 0, 0.1512, 0.25], ["Bi", "8f", 0, 0.0986, 0.6352], ["Bi", "8f", 0, 0.3661, 0.5449], ["S", "4a", 0, 0, 0], ["S", "4c", 0, 0.8206, 0.25], ["S", "8f", 0, 0.2567, 0.0857], ["S", "8f", 0, 0.471, 0.658]], "relaxed_in": "r²SCAN+rVV10", "starting_structure": "a calculated one from the Alexandria database"}, "values": {"sites": {"K": {"Vzz_1e21_V_per_m2": 1.33, "asymmetry": 0.49, "isotope": "39K", "quadrupole_coupling_size_MHz": 1.94, "highest_NQR_line_MHz": 1.01}, "Bi1": {"Vzz_1e21_V_per_m2": 25.5, "asymmetry": 0.71, "Vzz_axis": "along a", "isotope": "209Bi", "quadrupole_coupling_size_MHz": 260, "highest_NQR_line_MHz": 41.5}, "Bi2": {"Vzz_1e21_V_per_m2": -22.1, "asymmetry": 0.04, "Vzz_axis": "at 87° to its shortest bond (to S)", "isotope": "209Bi", "quadrupole_coupling_size_MHz": 226, "highest_NQR_line_MHz": 37.6}, "S1": {"Vzz_1e21_V_per_m2": -4.73, "asymmetry": 0.61, "isotope": "33S", "quadrupole_coupling_size_MHz": 7.93, "highest_NQR_line_MHz": 4.21}, "S2": {"Vzz_1e21_V_per_m2": 12.5, "asymmetry": 0.76, "isotope": "33S", "quadrupole_coupling_size_MHz": 21.0, "highest_NQR_line_MHz": 11.4}, "S3": {"Vzz_1e21_V_per_m2": -6.91, "asymmetry": 0.59, "isotope": "33S", "quadrupole_coupling_size_MHz": 11.6, "highest_NQR_line_MHz": 6.12}, "S4": {"Vzz_1e21_V_per_m2": -5.82, "asymmetry": 0.5, "isotope": "33S", "quadrupole_coupling_size_MHz": 9.76, "highest_NQR_line_MHz": 5.08}}}, "ground_state": {"method": "r²SCAN+rVV10", "program": "dft", "energy_above_hull_meV_per_atom": 49, "magnetic_order": "none"}, "notes_on_the_results": {"notes": ["At Bi2, a coarser mesh of k-points changes the gradient by 7%.", "By Löwdin's projections, Bi1's p orbital along the axis of Vzz holds 0.70 electrons, and the two across it 0.78 each on average; Bi2's p orbital along the axis of Vzz holds 0.83 electrons, and the two across it 0.73 each on average. These counts move charge from anions to cations, so they compare only between sites with like neighbours, and to about 0.03 electron. In our tests an imbalance of under 0.2 electron followed the gradient poorly.", "At K, S1, S2, S3 and S4, a coarser mesh of k-points may change the gradient by up to a quarter, or by 0.04 × 10²¹ V/m² where it is small."]}, "run_times": {"this_property": ["r²SCAN+rVV10 single point with electric field gradients, 2 runs (22 atoms, 800 eV cutoff): 2.1 min (160 k-points) and 2.6 min (384 k-points) on 16 vCPUs (Intel Xeon).", "r²SCAN+rVV10 single point (22 atoms, 160 k-points): 36 s on 16 vCPUs (Intel Xeon).", "Together these used 85 vCPU-minutes."]}}